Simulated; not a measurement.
{"formula": "CdSnAsP", "space_group": "I2_12_12_1", "property": "refractive index and optical absorption", "method": {"name": "r²SCAN+rVV10 by independent particles, moved to HSE06's gap, without excitons, local fields, phonons or spin–orbit coupling", "program": "dft", "known_error": "In our tests on 54 crystals with direct gaps over 1.2 eV, it missed the refractive index measured below the gap by 3% on average, while Abbe numbers were about a quarter too high, and absorption near the edge was often only half the measured."}, "caution": "Some of these results are doubtful; see the notes after them.", "structure": {"cell": {"a": 5.97, "b": 6.038, "c": 11.778}, "sites": [["Cd", "4c", 0, 0.25, 0.1158], ["Sn", "4c", 0, 0.25, 0.6238], ["As", "4a", 0.2478, 0, 0.25], ["P", "4b", 0.25, 0.5122, 0]], "relaxed_in": "r²SCAN+rVV10", "starting_structure": "a calculated one, made by putting other elements into a structure from the Materials Project or the Crystallography Open Database and relaxing it with the learned potential PET-OMat"}, "values": {"refractive_index_at_long_wavelengths": 3.37, "electronic_permittivity": 11.4, "refractive_index_at_589_nm": 4.1, "refractive_index_at_589_nm_by_polarisation": {"along a": 4.1, "along b": 4.05, "along c": 4.16}, "birefringence_at_long_wavelengths": 0.049, "birefringence_at_589_nm": 0.109, "abbe_number": null, "onset_of_direct_absorption_at_1_per_μm_eV": 0.85, "onset_above_band_gap_eV": 0.1, "onset_of_direct_absorption_at_10_per_μm_eV": 2.03, "direct_absorption_at_589_nm_per_μm": 12, "efficiency_of_an_ideal_solar_cell_0.5_μm_thick_by_direct_absorption_percent": 22.3}, "ground_state": {"method": "r²SCAN+rVV10", "program": "dft", "energy_above_hull_meV_per_atom": 4, "magnetic_order": "none"}, "notes_on_the_results": {"notes": ["Every transition is moved up by 0.35 eV, which makes the least direct gap 0.75 eV, as in HSE06. That is also its band gap.", "The transition across r²SCAN+rVV10's least direct gap, at Γ, is allowed: its Kane energy 2|p|²/m is 4.1 eV, as a mean over polarisations (0.00 along a, 0.00 along b and 12 along c). Another strong transition lies only 0.09 eV higher, and isn't counted.", "Some polarisation reaches 1 per μm at 0.80 eV, and at 0.92 eV all of them do, a spread of 0.13 eV. By axis, it is first reached at 0.88 eV along a, 0.92 eV along b and 0.80 eV along c.", "Up to 8 eV, the mean ε₂, smoothed, has peaks of 12 at 2.5 eV and 15 at 4.7 eV.", "Light of 589 nm lies above the direct gap, so the index there is the real part of a complex one, which we haven't tested and which can change fast with the wavelength. The mean index doesn't rise from 656 nm to 486, where it is 3.85 and 3.67, so it has no Abbe number.", "Sunlight (AM1.5G) offers 57.9 mA/cm² above the band gap of 0.75 eV, of which a film 500 nm thick on a mirror, with no reflection at its front, absorbs 52.2. With only the radiative loss of a perfect absorber with that gap, a film's efficiency would be 22.3%.", "Spin–orbit coupling, which is left out, narrows the least direct gap by 0.06 eV, and may move the onsets by as much.", "The onsets share the error of HSE06's gap. In our tests on 27 semiconductors to which it gave under 1 eV, HSE06 missed the measured gap by 0.2 eV on average.", "The remaining notes are on the crystal's structure and ground state.", "In r²SCAN+rVV10, a gap as narrow as this crystal's is often half the real one, or less."]}, "run_times": {"this_property": ["HSE06 single point (8 atoms, 75 k-points): 52 s on 16 vCPUs (Intel Xeon).", "r²SCAN+rVV10 single point with independent-particle optics, 2 runs (8 atoms, 144 k-points): 35 s (1 k-point for the optics, 11 empty bands) and 3.3 min (39 empty bands) on 4 vCPUs (AMD EPYC).", "Together these used 29 vCPU-minutes."]}}